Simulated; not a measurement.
{"formula": "BaZnTe2O7", "space_group": "Ama2", "property": "point defect", "of": {"defect": "O vacancy", "site": ["O", "8c", 0.0061, 0.3442, 0.8092]}, "method": {"name": "r²SCAN supercell at one k-point, searched from several starting structures in PBEsol, corrected for its size, and set against HSE06's band edges", "program": "VASP 6.6.1, with our DFT code for the band edges and the permittivity, and pydefect 0.10.1 for the correction", "known_error": "Seven anion vacancies' levels were 0.6 eV from measured ones on average; formation energies were 0.5 eV off for Schottky and Frenkel pairs, nearly all in halides, and a like calculation of neutral oxygen vacancies was 0.8 eV off."}, "notes": ["The remaining notes are on the crystal's structure and ground state.", "The gap of an oxide of Zn, Cd, In or tetravalent Sn in r²SCAN is often half the real one."], "caution": "Some of these results are doubtful; see the notes after them.", "values": {"stable_charges": null, "transition_levels": null, "formation_energy_with_fermi_level_at_valence_band_top_eV": null, "formation_energy_with_fermi_level_in_mid_gap_eV": null}, "structure": {"cell": {"a": 5.56, "b": 15.405, "c": 7.323}, "sites": [["Ba", "4b", 0.25, 0.2105, 0], ["Zn", "4b", 0.25, 0.1152, 0.4838], ["Te", "4b", 0.25, 0.4223, 0.7385], ["Te", "4b", 0.25, 0.4266, 0.2547], ["O", "4a", 0, 0, 0.1287], ["O", "4b", 0.25, 0.3654, 0.4985], ["O", "4b", 0.25, 0.4841, 0.9669], ["O", "8c", 0.006, 0.1443, 0.6894], ["O", "8c", 0.0061, 0.3442, 0.8092]], "relaxed_in": "r²SCAN", "starting_structure": "a measured one from the Crystallography Open Database"}, "ground_state": {"method": "r²SCAN", "program": "our DFT code", "energy_above_hull_meV_per_atom": 0, "magnetic_order": "none"}, "notes_on_the_results": {"notes": ["Charges from +2 to −2 were calculated, in a supercell of 88 atoms whose images lie 10.2 Å apart. There, at one mean-value k-point, away from Γ, VASP relaxed 17 defect structures with PBEsol, and then, with r²SCAN, the best at each charge that the defect held. A relaxation stops, often at its first step in the second functional, once it is predicted to gain under 4 meV more in the first or 8 meV in the second, and that gain is counted. One that runs out of steps may have up to 50 meV left. The size correction (after Kumagai and Oba) uses a static permittivity of 9.3 to 19.0 by axis. Of three sites it is on the one that is lowest at a charge of 0, by 0.05 and 0.52 eV in PBEsol. Its other charges were started only there, and on another site its levels may differ. Of the five sites that O has, only three were calculated.", "The band edges are HSE06's, by our DFT code, 3.6 eV apart. Aligned by the mean electrostatic potential, HSE06's valence-band top lies 0.92 eV below r²SCAN's, and its conduction-band bottom 0.29 eV above r²SCAN's, whose gap is 2.36 eV with the supercell's settings. These values leave out spin–orbit coupling, which hardly changes the ground state's gap. Unless it is said below, a deep level stays put while those edges move, so its depth changes by that edge's shift.", "The defect's levels aren't settled, since at a charge of −2 a run didn't finish or didn't settle.", "The study goes on without counting those runs of the defect, so none of the numbers below is settled. As the Fermi level rises through the gap, the defect's charge goes from +2 to 0, then −2. (+2/0) lies 1.65 eV above the valence-band top and 1.92 eV below the conduction-band bottom. It takes more than one electron at once, but there the charge +1 lies 0.09 eV higher, so near that a negative U isn't shown. (0/−2) lies 2.87 eV above the valence-band top and 0.70 eV below the conduction-band bottom. It takes more than one electron at once (negative U), and there the charge −1 lies 0.38 eV higher.", "At a charge of 0, its nearest Te (at first 1.89 Å away) moves about 0.05 Å inwards, and its nearest Zn (at first 2.01 Å away) moves about 0.2 Å outwards. At a charge of +2, its nearest Te (at first 1.89 Å away) moves about 0.3 Å outwards, and its nearest Zn (at first 2.01 Å away) moves about 0.25 Å outwards. At a charge of −2, its nearest Te (at first 1.89 Å away) moves about 0.05 Å inwards, and its nearest Zn (at first 2.01 Å away) moves about 0.2 Å outwards.", "Formation energy, not settled: 0.99 eV with the Fermi level in mid-gap (−2.31 eV at the valence-band top and −0.42 eV at the conduction-band bottom), under the conditions of growth that favour the defect most, with a chemical potential, counted from the element at 0 K, of −1.44 eV for O, in equilibrium with solid Ba₃Te₄O₁₁ from the Materials Project, solid Zn₃TeO₆ (structure by analogy) and solid Zn₂Te₃O₈ from the Materials Project. Under the conditions that favour it least, it costs 0.34 eV more. Where the energy is below zero, the defect would form until it had moved the Fermi level.", "At a charge of +2 the defect can capture an electron from the conduction-band bottom, which frees 1.83 eV. Its luminescence isn't settled, since its levels aren't, so these numbers are only for information. The atoms then move, by 4.4 amu^½ Å in mass-weighted distance, and give 1.41 eV to phonons, so the emission peaks at 0.43 eV. Of that relaxation, 0.26 eV is the correction for the cell's size, mostly for the ions' polarisation beyond it. The motion and its forces are only those within the cell. By the forces that set off that motion, the phonons' mean energy is 52 meV, and so the Huang–Rhys factor is 27. That makes the band 0.64 eV wide at half its height in the cold, and 0.73 eV at 300 K. The two states' parabolas cross 0.03 eV up, which is the classical barrier to capture without light. Any error in HSE06's gap passes into these energies. This capture is at the level (+2/+1), 1.74 eV above the valence-band top and 1.83 eV below the conduction-band bottom. That isn't among the levels above, since the state at a charge of +1 misses being stable by 0.09 eV where it comes nearest. In that state, with one unpaired electron and 86% of the atoms' spin on one Te and four O, its nearest Te (at first 1.89 Å away) moves about 0.1 Å outwards, and its nearest Zn (at first 2.01 Å away) moves about 0.25 Å outwards.", "At a charge of −2 at least one starting structure didn't settle, or rearranged the whole cell, and is left out."]}, "run_times": {"this_property": ["Our DFT code, r²SCAN single point (22 atoms, 36 k-points): 19 s on 4 vCPUs (AMD EPYC).", "Our DFT code, HSE06 single point with band energies (22 atoms, 36 k-points, bands at 2 k-points): 2.7 min on 16 vCPUs (AMD EPYC).", "Our DFT code, r²SCAN single point with band energies (22 atoms, 64 k-points, bands at 4 k-points): 25 s on 4 vCPUs (AMD EPYC).", "Our DFT code, r²SCAN DFPT Γ-point phonons, permittivity and Born charges with their ground state (22 atoms, 48 k-points, further k-points of its own for the field's response): 2.1 min on 16 vCPUs (AMD EPYC).", "pydefect, finite-size charge corrections, 17 runs: 2 to 3 s each on 4 vCPUs (AMD EPYC), summing to 44 s.", "Its runs, timed or not, include those on the perfect crystal, and any on an element, but not those behind its hull of competing phases."]}}